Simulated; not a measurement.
{"formula": "BeSiN2", "space_group": "I-42d", "property": "point defect", "of": {"defect": "Al on Be's site"}, "method": {"name": "r²SCAN supercell at one k-point, searched from several starting structures in PBEsol, corrected for its size, and set against HSE06's band edges", "program": "VASP 6.6.1, with our DFT code for the band edges and the permittivity, and pydefect 0.10.1 for the correction"}, "notes": ["Charges from +1 to −1 were calculated, in a supercell of 96 atoms whose images lie 9.5 Å apart. There, at one mean-value k-point, away from Γ, VASP relaxed ten defect structures with PBEsol, and then, with r²SCAN, the best at each charge that the defect held. A relaxation stops, often at its first step in the second functional, once it is predicted to gain under 4 meV more in the first or 8 meV in the second, and that gain is counted. One that runs out of steps may have up to 50 meV left. The size correction (after Kumagai and Oba) uses a static permittivity of 8.2 to 8.4 by axis.", "Aligned by the mean electrostatic potential, HSE06's valence-band top lies 0.69 eV below r²SCAN's, and its conduction-band bottom 0.03 eV below r²SCAN's, whose gap is 4.21 eV with the supercell's settings. Unless it is said below, a deep level stays put while those edges move, so its depth changes by that edge's shift.", "The remaining notes are on the crystal's structure and ground state.", "The gap in r²SCAN is typically 20 to 30% too narrow, by our tests."], "caution": "Some of these results are doubtful; see the notes after them.", "structure": {"cell": {"a": 4.051, "c": 8.116}, "sites": [["Be", "4a", 0, 0, 0], ["Si", "4b", 0, 0, 0.5], ["N", "8d", 0.2558, 0.25, 0.125]], "relaxed_in": "r²SCAN", "starting_structure": "a calculated one from the Alexandria database"}, "values": {"host_band_gap_eV": 4.87, "stable_charges": [1, 0], "transition_levels": [{"charges": "+1/0", "above_valence_band_eV": 4.8, "below_conduction_band_eV": 0.07, "kind": "shallow donor"}], "formation_energy_with_fermi_level_at_valence_band_top_eV": {"+1": -2.86, "0": 1.94}, "formation_energy_with_fermi_level_in_mid_gap_eV": -0.43, "growth_for_these_energies": {"favours_the_defect": "most", "chemical_potentials_from_elements_at_0_K_eV": {"Al": -1.02, "Be": -1.1}, "in_equilibrium_with": ["elemental Si", "solid Si₃N₄ from the Materials Project", "solid AlN from the Materials Project"]}}, "ground_state": {"method": "r²SCAN", "program": "our DFT code", "energy_above_hull_meV_per_atom": 0, "magnetic_order": "none"}, "notes_on_the_results": {"notes": ["The level (+1/0) is shallow: no deeper state of its electron was found by a search that began in PBEsol, and a hydrogen-like model with a calculated band mass of 0.36 free-electron masses binds it by roughly 0.071 eV.", "At a charge of +1, it has 4 N at 1.84 Å, where Be had 4 N at 1.77 Å.", "At a charge of −1 the extra electrons spread widely from each of the search's usual starting structures that settled in PBEsol, whose conduction band lies too low. So three distorted starting structures were relaxed again at a k-point where that band lies 0.58 eV higher. The lowest structure that kept those electrons localised was relaxed in r²SCAN at the usual k-point, and kept them there too.", "With the Fermi level at the valence-band top, the formation energy is 7.88 eV at a charge of −1. By these runs that charge is never stable, and in a larger cell the defect may not keep it.", "N₂ is taken as no richer than at 1000 K and 1 bar, and all else is at 0 K. With the Fermi level less than 2.86 eV above the valence-band top its energy is below zero, so it would form until it had pushed the Fermi level back.", "Only the nearest neighbours are listed, so longer bonds may be left out. HSE06 often makes so wide a gap too narrow, by a few tenths of an eV or, in the widest, by over 2 eV, so levels may lie further from one edge or both than is given, and one just inside the true gap may be missed. The edges' error also passes into the formation energies of charged states, and of those with a shallow or localised carrier.", "Another form of this crystal is 2 meV per atom lower, so this one may be unstable to a distortion that this supercell can't hold."], "on_the_method": {"known_error": "Twenty donors' levels were 0.15 eV from measured ones on average, but the seven deeper than 0.1 eV were 0.4 off and the worst 1.4; formation energies were 0.5 eV off for Schottky and Frenkel pairs, nearly all in halides, and a like calculation of neutral oxygen vacancies was 0.8 eV off."}}, "run_times": {"this_property": ["Our DFT code, r²SCAN single point (8 atoms, 128 k-points): 5 s on 4 vCPUs (Intel Xeon).", "Our DFT code, HSE06 single point with band energies (8 atoms, 75 k-points, bands at 1 k-point): 8 s on 16 vCPUs (Intel Xeon).", "Our DFT code, r²SCAN single point with band energies (8 atoms, 245 k-points, bands at 4 k-points): 5 s on 4 vCPUs (Intel Xeon).", "Our DFT code, r²SCAN DFPT Γ-point phonons, permittivity and Born charges with their ground state (8 atoms, 128 k-points, further k-points of its own for the field's response): 17 s on 4 vCPUs (AMD EPYC).", "pydefect, finite-size charge corrections, 10 runs: 2 to 3 s each on 4 vCPUs, summing to 23 s.", "Its runs, timed or not, include those on the perfect crystal, and any on an element, but not those behind its hull of competing phases."]}}